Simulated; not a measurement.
{"subject": "Diffusion of one Mo adatom on Ta(110) under 3% of biaxial compression", "series": ["Adatoms on Ta(110) under 3% of biaxial compression, in which the adatom changes", "Mo adatoms on Ta(110), under strain, in which the biaxial strain changes"], "substrate": "The cell has Ta₆₄ and one adatom, in 11.07 × 11.07 Å at 109°, and is 22.5 Å high. It was cut from the bcc crystal (a = 3.294 Å in r²SCAN+rVV10), with close-packed rows along x, and its lowest 32 atoms are held. The clean slab was relaxed in each semilocal method, also from one random shake, which found nothing lower by over 0.02 eV. No other reconstruction was tried, whatever the real face does.", "method": {"r²SCAN+rVV10": "Plane-wave PAW in the DFT code, with a cutoff of 450 eV (the middle of a smooth one), 3 × 3 k-points centred on Γ, Gaussian smearing of 0.15 eV extrapolated to zero, and a dipole correction. Spin is collinear, with a free moment. Each site and saddle is converged to 0.03 eV/Å on DFT's own forces, and each saddle's DFT curvature along its path is negative or nearly zero, unless a doubt says otherwise. Forces had an SCF tolerance of 1e-6 eV an atom, which is looser than the default. Each energy had the default, and the program's search for lower electronic states.", "PBEsol": "Converged in the same way at its own lattice constant (-0.4%), with a cutoff of 420 eV. Its points began at r²SCAN+rVV10's, and it had no search of its own for other sites or paths.", "RPBE": "Converged in the same way at its own lattice constant (+1.4%), with a cutoff of 420 eV. Its points began at r²SCAN+rVV10's, and it had no search of its own for other sites or paths.", "search": "The learned potential PET-MAD-S v1.6.0 and then PET-OMat-S v1.0.0, corrected to this case's 11 r²SCAN+rVV10 points, proposed the structures. From 6 unlike places it found 1 site and traced 2 paths between sites, and 1 exchange with one surface atom, of which DFT followed the lowest if it came within about 0.6 eV of the hops. Every energy here is DFT's, but which sites a saddle joins, and the stability of each point in other directions, rest on that corrected potential. An exchange that DFT didn't follow can still end far below the adatom's lowest site.", "left_out": "The energies have no zero-point or thermal part, and no spin–orbit coupling. The cell is neutral, and the surface has no defects but those named."}, "known_errors": ["No measurement on a strained, capped, alloyed or partly covered metal was compared. Against 87 measured barriers on flat faces, mostly of metals, r²SCAN+rVV10's median error is 26% (0.08 eV), more often too high than too low, which misses our mark of 20%. Between cases that share an adatom or a substrate and differ by over 0.1 eV, it has the right order in 169 of 186 pairs, with a mean error of 47% of the mean difference. The measurements have errors too, and those of different laboratories sometimes differ severalfold. On the 67 that all three have, the median errors are 25% in r²SCAN+rVV10, 26% in PBEsol and 19% in RPBE.", "Against 26 measured adsorption energies of metal atoms, nearly all on metals, r²SCAN+rVV10's median error is 26% (0.53 eV; always guessing the measured median gives 15%), and it binds too strongly in 21. That misses our mark of 10%.", "A harder search from other starts, begun on another potential, was made for 24 random cases of this sort. It changed none of 31 barriers by over 0.03 eV, and 2 more had a value in only one of the searches. Rearranged structures are only met by chance, and it met one over 0.1 eV below the usual search's lowest in 1 of those cases. In one its lowest site was 1.6 eV (20%) higher.", "In 15 random cases on flat metals, two more layers with a finer k-mesh and more vacuum changed barriers by a mean of 0.01 eV (2% of their mean size) and at most 0.03 eV, and adsorption energies by a mean of 0.04 eV (1% or less of their mean size) and at most 0.14 eV. In 1 case the larger cell gave no barrier. In one more the two cells' lowest sites were unlike structures, 2.8 eV apart.", "In 11 random cases on flat metals, a wider cell changed barriers by a mean of 0.01 eV (3% of their mean size) and at most 0.07 eV, and adsorption energies by a mean of 0.04 eV (1% of their mean size) and at most 0.11 eV. In one more the two cells' lowest sites were unlike structures, 1.1 eV apart."], "meanings": "An adsorption energy is from the clean slab and the free atom, and is negative where the atom binds. A barrier for hopping is the highest saddle on the lowest route that was found from the adatom's lowest site to a copy of it, less that site's energy. A structure counts as rearranged, and not as a site, if an atom of the slab has left its place, or if the adatom lies over 2 Å below where it would touch the slab from above (by covalent radii).", "energies_eV": {"barrier for hopping, in the easiest direction": {"r²SCAN+rVV10": 0.571, "PBEsol": 0.582, "RPBE": 0.559}, "adsorption energy": {"r²SCAN+rVV10": -4.819, "PBEsol": -5.76, "RPBE": -4.673}}, "agreement_between_methods": ["The barrier for hopping spans 0.023 eV among these 3 methods, or 4% of their mean size.", "The adsorption energy spans 1.087 eV among these 3 methods, or 21% of their mean size.", "They agree on the sign of each energy that more than one of them gives."], "rates_per_second": {"about": "At 25, 100, 250 and 400 °C, for crossing one copy of that saddle from the site that its barrier counts from, by transition-state theory with no tunnelling or recrossing. Every method takes r²SCAN+rVV10's prefactors, which treat the adatom alone, on a held slab, as a quantum harmonic oscillator. The prefactors haven't been checked against measurements, and an error of 0.1 eV in a barrier changes a rate 49-fold at 25 °C and 5.6-fold at 400 °C.", "hopping, in the easiest direction": {"prefactor": "2.9e12, 2.9e12, 2.9e12, 2.9e12 (from vibrations of 2.4, 3.9 and 6.6 THz at the site, and 3.6 and 5.9 THz across the saddle)", "r²SCAN+rVV10": "6.6e2, 5.7e4, 9.2e6, 1.5e8", "PBEsol": "4.3e2, 4.0e4, 7.2e6, 1.3e8", "RPBE": "1.0e3, 8.2e4, 1.2e7, 1.9e8", "fastest_over_slowest": "2.4, 2, 1.7, 1.5"}}, "routes_in_r²SCAN+rVV10": {"barrier for hopping, in the easiest direction": "Routes of this height span the whole plane. On the corrected potential one of them has 1 move, of 2.8 Å, and advances by (2.8, 0.0) Å."}, "sites_and_saddles_in_r²SCAN+rVV10": {"lowest site": {"place": "a long bridge (the lattice's own site)", "nearest_neighbours_A": "2 Ta at 2.47, 2 Ta at 2.77", "height_over_the_clean_slab's_outermost_atom_A": 1.7, "most_displaced_atom_of_the_slab": "Ta, by 0.14 Å", "adatom's_Bader_charge_e": -0.48, "adatom's_Hirshfeld_moment_muB": 0.0, "change_in_the_work_function_eV": -0.39, "atoms_around_the_adatom_A": "Mo 0.00 0.00 0.00; Ta 0.97 1.38 -1.81; Ta -0.97 -1.37 -1.81; Ta 1.85 -1.31 -1.59; Ta -1.85 1.31 -1.59; Ta 0.00 0.00 -4.13"}, "saddle of the hop": {"energy_over_the_lowest_site_eV": 0.571, "place": "a short bridge", "nearest_neighbours_A": "2 Ta at 2.43", "height_over_the_clean_slab's_outermost_atom_A": 1.82, "most_displaced_atom_of_the_slab": "Ta, by 0.14 Å", "adatom's_Bader_charge_e": -0.38, "adatom's_Hirshfeld_moment_muB": 0.76, "cell's_moment_muB": 0.54, "change_in_the_work_function_eV": -0.43, "adatom's_rough_share_of_the_motion_along_the_path": 0.88, "atoms_around_the_adatom_A": "Mo 0.00 0.00 0.00; Ta 1.48 -0.01 -1.92; Ta -1.49 0.03 -1.92; Ta -0.42 -2.51 -1.74; Ta 0.41 2.52 -1.74; Ta 2.34 -2.66 -1.79; Ta -2.34 2.68 -1.79"}}, "clean_surface": {"work_function_eV": {"r²SCAN+rVV10": 5.13, "PBEsol": 4.97, "RPBE": 4.76}, "top_layer's_d_band_centre_from_the_Fermi_level_eV": {"r²SCAN+rVV10": {"Ta": 1.27}}}, "free_atom": {"moment_muB": {"r²SCAN+rVV10": 6.0, "PBEsol": 6.0, "RPBE": 6.0}}, "run_times": ["r²SCAN+rVV10 relaxation of a bulk metal in the DFT code (1 atoms): 12 s on 8 vCPUs (AMD EPYC).", "r²SCAN+rVV10 relaxation of a clean slab (64 atoms): 727 s on 16 vCPUs (AMD EPYC).", "search for sites and paths on the learned potential PET-MAD-S v1.6.0 (65 atoms): 127 s on 8 vCPUs (Intel Xeon).", "r²SCAN+rVV10 single points that steer the search in the DFT code, 3 runs (65 atoms): 544 to 754 s each on 16 vCPUs (AMD EPYC).", "search for sites and paths on the learned potential PET-OMat-S v1.0.0, corrected to the DFT points so far, 2 runs (65 atoms): 187 to 219 s each on 8 vCPUs (AMD EPYC).", "r²SCAN+rVV10 points that settle a minimum, and its search for lower states, in the DFT code (65 atoms): 2,643 s on 16 vCPUs (AMD EPYC 9755).", "r²SCAN+rVV10 points that settle a saddle, and its search for lower states, in the DFT code (65 atoms): 1,850 s on 16 vCPUs (Intel Xeon).", "r²SCAN+rVV10 single point of a clean slab, with the search for lower states, in the DFT code (64 atoms): 2,600 s on 16 vCPUs (Intel Xeon).", "r²SCAN+rVV10 states of a free atom in the DFT code (1 atoms): 25 s on 8 vCPUs (AMD EPYC).", "r²SCAN+rVV10 single points for the adatom's vibrations in the DFT code, 2 runs (65 atoms): 494 to 1,988 s each on 16 vCPUs (Intel Xeon).", "PBEsol relaxation of a bulk metal in the DFT code (1 atoms): 8 s on 8 vCPUs (AMD EPYC).", "PBEsol relaxation of a clean slab, 2 runs (64 atoms): 57 to 420 s each on 16 vCPUs (AMD EPYC, AMD EPYC 9755).", "PBEsol single point of a clean slab, with the search for lower states, in the DFT code (64 atoms): 898 s on 16 vCPUs (AMD EPYC 9755).", "PBEsol states of a free atom in the DFT code (1 atoms): 10 s on 8 vCPUs (AMD EPYC).", "PBEsol points that settle a minimum, and its search for lower states, in the DFT code (65 atoms): 655 s on 16 vCPUs (Intel Xeon).", "PBEsol points that settle a saddle, and its search for lower states, in the DFT code (65 atoms): 1,032 s on 16 vCPUs (AMD EPYC).", "RPBE relaxation of a bulk metal in the DFT code (1 atoms): 9 s on 8 vCPUs (AMD EPYC).", "RPBE relaxation of a clean slab, 2 runs (64 atoms): 37 to 647 s each on 16 vCPUs (AMD EPYC, Intel Xeon).", "RPBE single point of a clean slab, with the search for lower states, in the DFT code (64 atoms): 1,625 s on 16 vCPUs (Intel Xeon).", "RPBE states of a free atom in the DFT code (1 atoms): 9 s on 8 vCPUs (AMD EPYC).", "RPBE points that settle a minimum, and its search for lower states, in the DFT code (65 atoms): 733 s on 16 vCPUs (AMD EPYC).", "RPBE points that settle a saddle, and its search for lower states, in the DFT code (65 atoms): 1,168 s on 16 vCPUs (AMD EPYC)."]}